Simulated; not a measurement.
{"series": "dissociative adsorption, as the site changes (reaction: SiHCl₃(g) → SiCl₃* + H*; crystal: Si; face: (001)-2×1 with rebonded SB steps; cover of the other sites: H)", "what_changes": "the site", "about": "These values are gathered from the members' own records, and the series may have further members that aren't given here. A pair of members is compared in the methods that have both. The methods disagree on it if two put it in opposite orders, each by more than any stated margin, and it's otherwise too close to tell if one is within that margin. Signs are counted likewise. A percentage is null where the mean size is within the margin. Agreement between methods doesn't show that they're right.", "quantities": [{"quantity": "the barrier from the lowest earlier minimum on the surface to the saddle, in eV", "methods_and_checks": [{"for": ["at the two atoms of the upper terrace's last dimer (bare Si and bare Si)"], "about": "Plane-wave PAW DFT on slabs in the DFT code, with no zero-point terms. A learned potential proposed the structures, r²SCAN+rVV10 converged them, and any other method is a single point on those. This sort of step missed our check against measurements. Against 3 measured activation energies of hydrides' and HCl's sticking on Si(001) and Ge(001), with zero-point terms added and the lowest of our mechanisms for each, r²SCAN+rVV10 was off by 0.33 eV on average (98% of their mean size), and too low in each. On the same structures the error was 0.26 eV (77%) in HSE06-D3(BJ), 0.21 eV (62%) in rev-vdW-DF2, 0.19 eV (57%) in RPBE. An apparent activation energy of sticking is only a rough measure of the saddle's energy from the gas. RPBE has no dispersion term, so can put a state that dispersion binds, as it does a large adsorbed molecule, far too high. The methods' agreement is therefore also counted without it. A value “on a cluster” is a hybrid's on the slab, corrected to the named method on a cluster that is cut from it, and so isn't independent of that hybrid's."}, {"for": ["at two neighbouring rebonded atoms at a step's foot (bare Si and bare Si)"], "about": "Plane-wave PAW DFT on slabs in the DFT code, with no zero-point terms. A learned potential proposed the structures, r²SCAN+rVV10 converged them, and any other method is a single point on those. This sort of step missed our check against measurements. Against 3 measured activation energies of hydrides' and HCl's sticking on Si(001) and Ge(001), with zero-point terms added and the lowest of our mechanisms for each, r²SCAN+rVV10 was off by 0.33 eV on average (98% of their mean size), and too low in each. On the same structures the error was 0.26 eV (77%) in HSE06-D3(BJ), 0.21 eV (62%) in rev-vdW-DF2, 0.19 eV (57%) in RPBE. An apparent activation energy of sticking is only a rough measure of the saddle's energy from the gas. RPBE has no dispersion term, so can put a state that dispersion binds, as it does a large adsorbed molecule, far too high. The methods' agreement is therefore also counted without it."}], "members": [{"member": "at the two atoms of the upper terrace's last dimer (bare Si and bare Si)", "r²SCAN+rVV10": 0.38, "HSE06-D3(BJ)": 0.38, "rev-vdW-DF2": 0.37, "RPBE": 0.3}, {"member": "at two neighbouring rebonded atoms at a step's foot (bare Si and bare Si)", "r²SCAN+rVV10": 0.07, "HSE06-D3(BJ)": 0.03, "rev-vdW-DF2": -0.07, "RPBE": 0.04}], "agreement": {"margin": 0.03, "all methods but RPBE": {"on_each_member's_sign": {"agree": 1, "disagree": 1}, "on_each_pair's_order": {"agree": 1, "disagree": 0}}, "all methods": {"on_each_member's_sign": {"agree": 1, "disagree": 1}, "on_each_pair's_order": {"agree": 1, "disagree": 0}}, "HSE06-D3(BJ) against r²SCAN+rVV10": {"on_each_member's_sign": {"agree": 1, "disagree": 0, "too_close_to_tell": 1}, "on_each_pair's_order": {"agree": 1, "disagree": 0}, "mean_difference": -0.02, "mean_absolute_difference_as_percent_of_the_mean_size": 8.9, "mean_absolute_difference_in_changes_between_members_as_percent_of_their_mean_size": 12.9}, "rev-vdW-DF2 against r²SCAN+rVV10": {"on_each_member's_sign": {"agree": 1, "disagree": 1}, "on_each_pair's_order": {"agree": 1, "disagree": 0}, "mean_difference": -0.075, "mean_absolute_difference_as_percent_of_the_mean_size": 33.3, "mean_absolute_difference_in_changes_between_members_as_percent_of_their_mean_size": 41.9}, "RPBE against r²SCAN+rVV10": {"on_each_member's_sign": {"agree": 2, "disagree": 0}, "on_each_pair's_order": {"agree": 1, "disagree": 0}, "mean_difference": -0.055, "mean_absolute_difference_as_percent_of_the_mean_size": 24.4, "mean_absolute_difference_in_changes_between_members_as_percent_of_their_mean_size": 16.1}}}, {"quantity": "the largest rise on the whole way from the reactants to the products, any desorption included, in eV", "methods_and_checks": [{"for": ["at the two atoms of the upper terrace's last dimer (bare Si and bare Si)"], "about": "Plane-wave PAW DFT on slabs in the DFT code, with no zero-point terms. A learned potential proposed the structures, r²SCAN+rVV10 converged them, and any other method is a single point on those. This sort of step missed our check against measurements. Against 3 measured activation energies of hydrides' and HCl's sticking on Si(001) and Ge(001), with zero-point terms added and the lowest of our mechanisms for each, r²SCAN+rVV10 was off by 0.33 eV on average (98% of their mean size), and too low in each. On the same structures the error was 0.26 eV (77%) in HSE06-D3(BJ), 0.21 eV (62%) in rev-vdW-DF2, 0.19 eV (57%) in RPBE. An apparent activation energy of sticking is only a rough measure of the saddle's energy from the gas. RPBE has no dispersion term, so can put a state that dispersion binds, as it does a large adsorbed molecule, far too high. The methods' agreement is therefore also counted without it. A value “on a cluster” is a hybrid's on the slab, corrected to the named method on a cluster that is cut from it, and so isn't independent of that hybrid's."}, {"for": ["at two neighbouring rebonded atoms at a step's foot (bare Si and bare Si)"], "about": "Plane-wave PAW DFT on slabs in the DFT code, with no zero-point terms. A learned potential proposed the structures, r²SCAN+rVV10 converged them, and any other method is a single point on those. This sort of step missed our check against measurements. Against 3 measured activation energies of hydrides' and HCl's sticking on Si(001) and Ge(001), with zero-point terms added and the lowest of our mechanisms for each, r²SCAN+rVV10 was off by 0.33 eV on average (98% of their mean size), and too low in each. On the same structures the error was 0.26 eV (77%) in HSE06-D3(BJ), 0.21 eV (62%) in rev-vdW-DF2, 0.19 eV (57%) in RPBE. An apparent activation energy of sticking is only a rough measure of the saddle's energy from the gas. RPBE has no dispersion term, so can put a state that dispersion binds, as it does a large adsorbed molecule, far too high. The methods' agreement is therefore also counted without it."}], "members": [{"member": "at the two atoms of the upper terrace's last dimer (bare Si and bare Si)", "r²SCAN+rVV10": 0.38, "HSE06-D3(BJ)": 0.38, "rev-vdW-DF2": 0.37, "RPBE": 0.55}, {"member": "at two neighbouring rebonded atoms at a step's foot (bare Si and bare Si)", "r²SCAN+rVV10": 0.07, "HSE06-D3(BJ)": 0.03, "rev-vdW-DF2": 0.0, "RPBE": 0.22}], "agreement": {"margin": 0.03, "all methods but RPBE": {"on_each_member's_sign": {"agree": 1, "disagree": 0, "too_close_to_tell": 1}, "on_each_pair's_order": {"agree": 1, "disagree": 0}}, "all methods": {"on_each_member's_sign": {"agree": 1, "disagree": 0, "too_close_to_tell": 1}, "on_each_pair's_order": {"agree": 1, "disagree": 0}}, "HSE06-D3(BJ) against r²SCAN+rVV10": {"on_each_member's_sign": {"agree": 1, "disagree": 0, "too_close_to_tell": 1}, "on_each_pair's_order": {"agree": 1, "disagree": 0}, "mean_difference": -0.02, "mean_absolute_difference_as_percent_of_the_mean_size": 8.9, "mean_absolute_difference_in_changes_between_members_as_percent_of_their_mean_size": 12.9}, "rev-vdW-DF2 against r²SCAN+rVV10": {"on_each_member's_sign": {"agree": 1, "disagree": 0, "too_close_to_tell": 1}, "on_each_pair's_order": {"agree": 1, "disagree": 0}, "mean_difference": -0.04, "mean_absolute_difference_as_percent_of_the_mean_size": 17.8, "mean_absolute_difference_in_changes_between_members_as_percent_of_their_mean_size": 19.4}, "RPBE against r²SCAN+rVV10": {"on_each_member's_sign": {"agree": 2, "disagree": 0}, "on_each_pair's_order": {"agree": 1, "disagree": 0}, "mean_difference": 0.16, "mean_absolute_difference_as_percent_of_the_mean_size": 71.1, "mean_absolute_difference_in_changes_between_members_as_percent_of_their_mean_size": 6.5}}}, {"quantity": "the saddle's energy from the gas, in eV", "methods_and_checks": [{"for": ["at the two atoms of the upper terrace's last dimer (bare Si and bare Si)"], "about": "Plane-wave PAW DFT on slabs in the DFT code, with no zero-point terms. A learned potential proposed the structures, r²SCAN+rVV10 converged them, and any other method is a single point on those. This sort of step missed our check against measurements. Against 3 measured activation energies of hydrides' and HCl's sticking on Si(001) and Ge(001), with zero-point terms added and the lowest of our mechanisms for each, r²SCAN+rVV10 was off by 0.33 eV on average (98% of their mean size), and too low in each. On the same structures the error was 0.26 eV (77%) in HSE06-D3(BJ), 0.21 eV (62%) in rev-vdW-DF2, 0.19 eV (57%) in RPBE. An apparent activation energy of sticking is only a rough measure of the saddle's energy from the gas. RPBE has no dispersion term, so can put a state that dispersion binds, as it does a large adsorbed molecule, far too high. The methods' agreement is therefore also counted without it. A value “on a cluster” is a hybrid's on the slab, corrected to the named method on a cluster that is cut from it, and so isn't independent of that hybrid's."}, {"for": ["at two neighbouring rebonded atoms at a step's foot (bare Si and bare Si)"], "about": "Plane-wave PAW DFT on slabs in the DFT code, with no zero-point terms. A learned potential proposed the structures, r²SCAN+rVV10 converged them, and any other method is a single point on those. This sort of step missed our check against measurements. Against 3 measured activation energies of hydrides' and HCl's sticking on Si(001) and Ge(001), with zero-point terms added and the lowest of our mechanisms for each, r²SCAN+rVV10 was off by 0.33 eV on average (98% of their mean size), and too low in each. On the same structures the error was 0.26 eV (77%) in HSE06-D3(BJ), 0.21 eV (62%) in rev-vdW-DF2, 0.19 eV (57%) in RPBE. An apparent activation energy of sticking is only a rough measure of the saddle's energy from the gas. RPBE has no dispersion term, so can put a state that dispersion binds, as it does a large adsorbed molecule, far too high. The methods' agreement is therefore also counted without it."}], "members": [{"member": "at the two atoms of the upper terrace's last dimer (bare Si and bare Si)", "r²SCAN+rVV10": 0.04, "HSE06-D3(BJ)": -0.12, "rev-vdW-DF2": 0.03, "RPBE": 0.55, "ωB97M-V on a cluster": 0.0}, {"member": "at two neighbouring rebonded atoms at a step's foot (bare Si and bare Si)", "r²SCAN+rVV10": -0.28, "HSE06-D3(BJ)": -0.51, "rev-vdW-DF2": -0.48, "RPBE": 0.22}], "agreement": {"margin": 0.03, "all methods but RPBE and ωB97M-V on a cluster": {"on_each_member's_sign": {"agree": 1, "disagree": 1}, "on_each_pair's_order": {"agree": 1, "disagree": 0}}, "all methods": {"on_each_member's_sign": {"agree": 0, "disagree": 2}, "on_each_pair's_order": {"agree": 1, "disagree": 0}}, "HSE06-D3(BJ) against r²SCAN+rVV10": {"on_each_member's_sign": {"agree": 1, "disagree": 1}, "on_each_pair's_order": {"agree": 1, "disagree": 0}, "mean_difference": -0.195, "mean_absolute_difference_as_percent_of_the_mean_size": 121.9, "mean_absolute_difference_in_changes_between_members_as_percent_of_their_mean_size": 21.9}, "rev-vdW-DF2 against r²SCAN+rVV10": {"on_each_member's_sign": {"agree": 1, "disagree": 0, "too_close_to_tell": 1}, "on_each_pair's_order": {"agree": 1, "disagree": 0}, "mean_difference": -0.105, "mean_absolute_difference_as_percent_of_the_mean_size": 65.6, "mean_absolute_difference_in_changes_between_members_as_percent_of_their_mean_size": 59.4}, "RPBE against r²SCAN+rVV10": {"on_each_member's_sign": {"agree": 1, "disagree": 1}, "on_each_pair's_order": {"agree": 1, "disagree": 0}, "mean_difference": 0.505, "mean_absolute_difference_as_percent_of_the_mean_size": 315.6, "mean_absolute_difference_in_changes_between_members_as_percent_of_their_mean_size": 3.1}}}, {"quantity": "the adsorption energy, in eV", "methods_and_checks": [{"for": ["at the two atoms of the upper terrace's last dimer (bare Si and bare Si)"], "about": "Plane-wave PAW DFT on slabs in the DFT code, with no zero-point terms. A learned potential proposed the structures, r²SCAN+rVV10 converged them, and any other method is a single point on those. This sort of step missed our check against measurements. Against 3 measured activation energies of hydrides' and HCl's sticking on Si(001) and Ge(001), with zero-point terms added and the lowest of our mechanisms for each, r²SCAN+rVV10 was off by 0.33 eV on average (98% of their mean size), and too low in each. On the same structures the error was 0.26 eV (77%) in HSE06-D3(BJ), 0.21 eV (62%) in rev-vdW-DF2, 0.19 eV (57%) in RPBE. An apparent activation energy of sticking is only a rough measure of the saddle's energy from the gas. RPBE has no dispersion term, so can put a state that dispersion binds, as it does a large adsorbed molecule, far too high. The methods' agreement is therefore also counted without it. A value “on a cluster” is a hybrid's on the slab, corrected to the named method on a cluster that is cut from it, and so isn't independent of that hybrid's."}, {"for": ["at two neighbouring rebonded atoms at a step's foot (bare Si and bare Si)"], "about": "Plane-wave PAW DFT on slabs in the DFT code, with no zero-point terms. A learned potential proposed the structures, r²SCAN+rVV10 converged them, and any other method is a single point on those. This sort of step missed our check against measurements. Against 3 measured activation energies of hydrides' and HCl's sticking on Si(001) and Ge(001), with zero-point terms added and the lowest of our mechanisms for each, r²SCAN+rVV10 was off by 0.33 eV on average (98% of their mean size), and too low in each. On the same structures the error was 0.26 eV (77%) in HSE06-D3(BJ), 0.21 eV (62%) in rev-vdW-DF2, 0.19 eV (57%) in RPBE. An apparent activation energy of sticking is only a rough measure of the saddle's energy from the gas. RPBE has no dispersion term, so can put a state that dispersion binds, as it does a large adsorbed molecule, far too high. The methods' agreement is therefore also counted without it."}], "members": [{"member": "at the two atoms of the upper terrace's last dimer (bare Si and bare Si)", "r²SCAN+rVV10": -0.34, "HSE06-D3(BJ)": -0.5, "rev-vdW-DF2": -0.34, "RPBE": 0.25}, {"member": "at two neighbouring rebonded atoms at a step's foot (bare Si and bare Si)", "r²SCAN+rVV10": -0.36, "HSE06-D3(BJ)": -0.55, "rev-vdW-DF2": -0.41, "RPBE": 0.18}], "agreement": {"margin": 0.03, "all methods but RPBE": {"on_each_member's_sign": {"agree": 2, "disagree": 0}, "on_each_pair's_order": {"agree": 0, "disagree": 0, "too_close_to_tell": 1}}, "all methods": {"on_each_member's_sign": {"agree": 0, "disagree": 2}, "on_each_pair's_order": {"agree": 0, "disagree": 0, "too_close_to_tell": 1}}, "HSE06-D3(BJ) against r²SCAN+rVV10": {"on_each_member's_sign": {"agree": 2, "disagree": 0}, "on_each_pair's_order": {"agree": 0, "disagree": 0, "too_close_to_tell": 1}, "mean_difference": -0.175, "mean_absolute_difference_as_percent_of_the_mean_size": 50.0, "mean_absolute_difference_in_changes_between_members_as_percent_of_their_mean_size": null}, "rev-vdW-DF2 against r²SCAN+rVV10": {"on_each_member's_sign": {"agree": 2, "disagree": 0}, "on_each_pair's_order": {"agree": 0, "disagree": 0, "too_close_to_tell": 1}, "mean_difference": -0.025, "mean_absolute_difference_as_percent_of_the_mean_size": 7.1, "mean_absolute_difference_in_changes_between_members_as_percent_of_their_mean_size": null}, "RPBE against r²SCAN+rVV10": {"on_each_member's_sign": {"agree": 0, "disagree": 2}, "on_each_pair's_order": {"agree": 0, "disagree": 0, "too_close_to_tell": 1}, "mean_difference": 0.565, "mean_absolute_difference_as_percent_of_the_mean_size": 161.4, "mean_absolute_difference_in_changes_between_members_as_percent_of_their_mean_size": null}}}, {"quantity": "the reaction energy, in eV", "methods_and_checks": [{"for": ["at the two atoms of the upper terrace's last dimer (bare Si and bare Si)"], "about": "Plane-wave PAW DFT on slabs in the DFT code, with no zero-point terms. A learned potential proposed the structures, r²SCAN+rVV10 converged them, and any other method is a single point on those. This sort of step missed our check against measurements. Against 3 measured activation energies of hydrides' and HCl's sticking on Si(001) and Ge(001), with zero-point terms added and the lowest of our mechanisms for each, r²SCAN+rVV10 was off by 0.33 eV on average (98% of their mean size), and too low in each. On the same structures the error was 0.26 eV (77%) in HSE06-D3(BJ), 0.21 eV (62%) in rev-vdW-DF2, 0.19 eV (57%) in RPBE. An apparent activation energy of sticking is only a rough measure of the saddle's energy from the gas. RPBE has no dispersion term, so can put a state that dispersion binds, as it does a large adsorbed molecule, far too high. The methods' agreement is therefore also counted without it. A value “on a cluster” is a hybrid's on the slab, corrected to the named method on a cluster that is cut from it, and so isn't independent of that hybrid's."}, {"for": ["at two neighbouring rebonded atoms at a step's foot (bare Si and bare Si)"], "about": "Plane-wave PAW DFT on slabs in the DFT code, with no zero-point terms. A learned potential proposed the structures, r²SCAN+rVV10 converged them, and any other method is a single point on those. This sort of step missed our check against measurements. Against 3 measured activation energies of hydrides' and HCl's sticking on Si(001) and Ge(001), with zero-point terms added and the lowest of our mechanisms for each, r²SCAN+rVV10 was off by 0.33 eV on average (98% of their mean size), and too low in each. On the same structures the error was 0.26 eV (77%) in HSE06-D3(BJ), 0.21 eV (62%) in rev-vdW-DF2, 0.19 eV (57%) in RPBE. An apparent activation energy of sticking is only a rough measure of the saddle's energy from the gas. RPBE has no dispersion term, so can put a state that dispersion binds, as it does a large adsorbed molecule, far too high. The methods' agreement is therefore also counted without it."}], "members": [{"member": "at the two atoms of the upper terrace's last dimer (bare Si and bare Si)", "r²SCAN+rVV10": -2.44, "HSE06-D3(BJ)": -2.6, "rev-vdW-DF2": -2.28, "RPBE": -1.65, "ωB97M-V on a cluster": -2.59}, {"member": "at two neighbouring rebonded atoms at a step's foot (bare Si and bare Si)", "r²SCAN+rVV10": -2.72, "HSE06-D3(BJ)": -2.94, "rev-vdW-DF2": -2.73, "RPBE": -1.96}], "agreement": {"margin": 0.03, "all methods but RPBE and ωB97M-V on a cluster": {"on_each_member's_sign": {"agree": 2, "disagree": 0}, "on_each_pair's_order": {"agree": 1, "disagree": 0}}, "all methods": {"on_each_member's_sign": {"agree": 2, "disagree": 0}, "on_each_pair's_order": {"agree": 1, "disagree": 0}}, "HSE06-D3(BJ) against r²SCAN+rVV10": {"on_each_member's_sign": {"agree": 2, "disagree": 0}, "on_each_pair's_order": {"agree": 1, "disagree": 0}, "mean_difference": -0.19, "mean_absolute_difference_as_percent_of_the_mean_size": 7.4, "mean_absolute_difference_in_changes_between_members_as_percent_of_their_mean_size": 21.4}, "rev-vdW-DF2 against r²SCAN+rVV10": {"on_each_member's_sign": {"agree": 2, "disagree": 0}, "on_each_pair's_order": {"agree": 1, "disagree": 0}, "mean_difference": 0.075, "mean_absolute_difference_as_percent_of_the_mean_size": 3.3, "mean_absolute_difference_in_changes_between_members_as_percent_of_their_mean_size": 60.7}, "RPBE against r²SCAN+rVV10": {"on_each_member's_sign": {"agree": 2, "disagree": 0}, "on_each_pair's_order": {"agree": 1, "disagree": 0}, "mean_difference": 0.775, "mean_absolute_difference_as_percent_of_the_mean_size": 30.0, "mean_absolute_difference_in_changes_between_members_as_percent_of_their_mean_size": 10.7}}}]}